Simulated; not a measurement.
{"formula": "Fr3MnBr5", "space_group": "I4/mcm", "property": "relaxed structure and formation energy", "method": {"name": "r²SCAN+U+rVV10 (U = 1.7 eV on Mn)", "program": "dft", "known_error": "On oxides and halides with a U in our tests, it missed measured formation enthalpies by 0.03 eV per atom and volumes by 2% on average."}, "notes": ["DFT took every step of the relaxation. No distortion of lower symmetry was looked for, except any that an order of spins or orbitals brings, so the crystal may be unstable against one.", "The values with spin–orbit coupling rest on a further run, with no atom moved and the spins started along c. All the others leave it out.", "The hull is built from a list of measured and predicted phases of these elements, in the same method. Most of those were relaxed by a learned potential and then loosely by DFT, which in a few left the potential's cell as it was.", "The energies of the metals with a U, and of O₂, F₂ and Cl₂, each have a shift that is fitted to measured formation enthalpies.", "A label such as Fr1 counts that element's sites, in the structure's order.", "The formation energy is relative to bcc Fr (a calculated form, as the solid has never been made), Mn's fitted energy and solid Br₂.", "Our list of phases has no other structure of this formula, so none was compared.", "Nearly all the compounds of Fr from which the hull is built are copies of like elements' compounds, so a missing competing phase is likelier than usual.", "Francium has no stable isotope, so this crystal is radioactive.", "In our tests on five chlorides and bromides, the gap in r²SCAN with a U was up to 1.5 eV too narrow.", "With spin–orbit coupling a gap in r²SCAN+U+rVV10 is usually too narrow, so it needn't be nearer the real one than the gap without.", "r²SCAN+U+rVV10 can choose the wrong magnetic order, or give one to a crystal that really has none."], "caution": "Some of these results are doubtful; see the notes after them.", "values": {"formation_energy_eV_per_atom": -1.77, "energy_above_hull_meV_per_atom": 16, "band_gap_eV": 3.96, "gap_is_direct": true, "least_direct_gap_eV": 3.96, "density_g_per_cm3": 5.15, "volume_Å3_per_atom": 40.25, "magnetic_order": "ferromagnetic", "kind_of_order_is_decided_in_this_method": false, "net_moment_μB_per_formula_unit": 5.0, "formation_energy_with_spin_orbit_eV_per_atom": -1.768, "band_gap_with_spin_orbit_eV": 3.79, "dimensions_of_bonding": 3, "is_polar": false, "nearest_neighbours_Å": {"Mn–Br": 2.5, "Fr–Br": 3.61}, "neighbours": {"Fr1": "10 Br (2 at 3.90 and 8 at 3.96 Å)", "Fr2": "8 Br (2 at 3.61, 2 at 3.64 and 4 at 3.81 Å)", "Mn": "4 Br at 2.50 Å [MnBr₄ tetrahedron]", "Br1": "6 Fr (4 at 3.64 and 2 at 3.90 Å)", "Br2": "1 Mn at 2.50 Å and 5 Fr (1 at 3.61, 2 at 3.81 and 2 at 3.96 Å)"}, "lowest_mixture_of_other_formulas": [{"formula": "FrMnBr3", "space_group": "P6_3/mmc", "share_of_atoms": 0.556, "formation_energy_eV_per_atom": -1.622, "structure_is_by_analogy": true}, {"formula": "FrBr", "space_group": "Pm-3m", "share_of_atoms": 0.444, "formation_energy_eV_per_atom": -1.992, "structure_is_by_analogy": true}], "energy_above_that_mixture_meV_per_atom": 16}, "structure": {"cell": {"a": 9.636, "c": 15.607}, "sites": [["Fr", "4a", 0, 0, 0.25], ["Fr", "8h", 0.1563, 0.6563, 0], ["Mn", "4b", 0, 0.5, 0.25], ["Br", "4c", 0, 0, 0], ["Br", "16l", 0.1483, 0.6483, 0.3442]], "relaxed_in": "r²SCAN+U+rVV10 (U = 1.7 eV on Mn)", "before_relaxation": {"source": "a guess, made by putting other elements into another crystal's structure, with its cell estimated from like compounds, by learned potentials and a fit to DFT's volumes", "space_group": "I4/mcm", "cell": {"a": 9.822, "c": 15.718}, "sites": [["Fr", "4a", 0, 0, 0.25], ["Fr", "8h", 0.1581, 0.6581, 0], ["Mn", "4b", 0, 0.5, 0.25], ["Br", "4c", 0, 0, 0], ["Br", "16l", 0.1464, 0.6464, 0.3455]]}}, "notes_on_the_results": {"notes": ["The lowest orders that were compared lie within 1 meV per magnetic atom of each other, so in this method the crystal would order only below about 10 K, if at all, unless other pairs of spins couple more strongly.", "The relaxed crystal is itself among the listed phases, one built by analogy with a form of Cs₃MnBr₅.", "The magnetic order is undecided, since the lowest states are too close to rank with confidence.", "The gap depends on the order: in r²SCAN+U+rVV10 and on the same k-points, another state, with opposed spins and no net moment, has a gap that is 0.16 eV wider.", "Occupations of the d shells' natural orbitals, out of 1 for each spin, with U = 1.7 eV on Mn: Mn, majority 1.00 × 2, 0.99 × 3 and minority 0.08 × 2, 0.07, 0.04 × 2.", "The band gap is direct, at Γ. Both edges of the gap belong to the majority spin."]}, "run_times": {"relaxation_and_ground_state": ["r²SCAN+U+rVV10 single point, 3 runs (18 atoms, 16 k-points, spin-polarised): from 84 s (light settings) to 3.5 min on 4 vCPUs (Intel Xeon), summing to 6.5 min.", "r²SCAN+U+rVV10 single point, 6 runs (spin-polarised, light settings): from 34 s (36 atoms, 8 k-points) to 66 s (36 atoms, 16 k-points) on 16 vCPUs (Intel Xeon), summing to 4.7 min.", "r²SCAN+U+rVV10 relaxation, 3 runs (18 atoms, spin-polarised): from 2.4 min (75 k-points, 2 steps) to 3.8 min (16 k-points, 8 steps) on 16 vCPUs (Intel Xeon), summing to 8.7 min.", "r²SCAN+U+rVV10 single point with band energies, 3 runs (18 atoms, spin-polarised): from 57 s (2×2×2 k-mesh, bands at 12 k-points) to 99 s (75 k-points, bands at 33 k-points) on 16 vCPUs (Intel Xeon), summing to 3.6 min.", "r²SCAN+U+rVV10+SOC single point with band energies, 2 runs (18 atoms, 2×2×2 k-mesh): 4.0 min (bands at 12 k-points) and 12 min (with a search for the band edges over many further k-points) on 16 vCPUs (Intel Xeon).", "Together these used 9.1 vCPU-hours."]}}